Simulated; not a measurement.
{"formula": "Fe4Ni7Zn", "space_group": "P-1", "property": "relaxed structure and formation energy", "method": {"name": "r²SCAN", "program": "dft", "known_error": "On magnetic metals in our tests, it missed measured formation enthalpies by 0.08 eV per atom and volumes by 2% on average. Its competing phases and elements may have used any of our builds. Put on one zero, their energies agreed within 0.13 meV per atom in nine of ten, but about one magnetic run in fifty ended in another state."}, "notes": ["A learned potential took the relaxation's first steps, and DFT finished it. No distortion of lower symmetry was looked for, except any that an order of spins or orbitals brings, so the crystal may be unstable against one.", "The hull is built from a list of measured and predicted phases of these elements, in the same method. Most of those were relaxed by a learned potential and then loosely by DFT, which in a few left the potential's cell as it was.", "In our tests the cohesive energies of 22 transition metals missed by 0.4 eV per atom on average, and a compound carries its elements' errors in proportion.", "The states at the Fermi level are averaged over about 0.1 eV.", "A label such as Fe1 counts that element's sites, in the structure's order.", "The formation energy is relative to ferromagnetic bcc Fe, ferromagnetic fcc Ni and hcp Zn.", "Our list of phases has no other structure of this formula, so none was compared.", "r²SCAN puts the magnetic metals Cr, Fe and Co too low in energy beside many of their compounds, so one that has been made can seem unstable, most of all where that element is among its competing phases. In our tests, the formation energies of CoSb, Co₂P, Zr₂Co, HfCo₂, FeGe, FeSi and Cr₃Si lay about 0.1 to 0.2 eV per atom above measured ones, but those of Pt's alloys with Cr or Fe (CrPt₃, FePt, FePt₃ and Fe₃Pt) lay about as far below.", "r²SCAN can give a metal moments that are too large, or that the real one lacks, and can choose the wrong order."], "values": {"formation_energy_eV_per_atom": -0.067, "energy_above_hull_meV_per_atom": 70, "cohesive_energy_eV_per_atom": 4.46, "band_gap_eV": 0.0, "states_at_fermi_level_per_eV_per_atom": 0.68, "unenhanced_sommerfeld_coefficient_mJ_per_K2_per_mol_of_atoms": 1.6, "density_g_per_cm3": 8.66, "volume_Å3_per_atom": 11.18, "magnetic_order": "ferromagnetic", "kind_of_order_is_decided_in_this_method": true, "net_moment_μB_per_formula_unit": 15.97, "dimensions_of_bonding": 3, "is_polar": false, "nearest_neighbours_Å": {"Fe–Ni": 2.41, "Ni–Ni": 2.46, "Ni–Zn": 2.5}, "neighbours": {"Fe1": "9 Ni at 2.46 to 2.56 Å and 3 Fe (1 at 2.53, 1 at 2.56 and 1 at 2.57 Å) [cuboctahedron]", "Fe2": "8 Ni at 2.41 to 2.53 Å, 3 Fe (1 at 2.50, 1 at 2.53 and 1 at 2.56 Å) and 1 Zn at 2.53 Å [cuboctahedron]", "Ni1": "4 Fe (2 at 2.48 and 2 at 2.52 Å), 2 Zn at 2.50 Å and 6 Ni (4 at 2.51 and 2 at 2.55 Å) [cuboctahedron]", "Ni2 and Ni3": "6 Fe at 2.41 to 2.56 Å, 5 Ni at 2.47 to 2.59 Å and 1 Zn at 2.53 to 2.54 Å [cuboctahedron]", "Ni4": "7 Ni at 2.46 to 2.59 Å, 3 Fe (1 at 2.46, 1 at 2.49 and 1 at 2.50 Å) and 2 Zn at 2.51 and 2.54 Å [cuboctahedron]", "Zn": "10 Ni at 2.50 to 2.54 Å and 2 Fe at 2.53 Å [cuboctahedron]"}, "lowest_mixture_of_other_formulas": [{"formula": "FeNi", "space_group": "P4/mmm", "share_of_atoms": 0.5, "formation_energy_eV_per_atom": -0.105, "structure_is_from": "the Materials Project"}, {"formula": "FeNi3", "space_group": "Pm-3m", "share_of_atoms": 0.333, "formation_energy_eV_per_atom": -0.13, "structure_is_from": "the Materials Project"}, {"formula": "NiZn", "space_group": "P4/mmm", "share_of_atoms": 0.167, "formation_energy_eV_per_atom": -0.254, "structure_is_from": "the Materials Project"}], "energy_above_that_mixture_meV_per_atom": 70}, "structure": {"cell": {"a": 4.372, "b": 4.991, "c": 6.607, "alpha": 78.35, "beta": 72.16, "gamma": 89.69}, "sites": [["Fe", "2i", 0.1773, 0.9263, 0.3283], ["Fe", "2i", 0.328, 0.3358, 0.6648], ["Ni", "1a", 0, 0, 0], ["Ni", "2i", 0.1693, 0.4175, 0.3392], ["Ni", "2i", 0.3315, 0.8362, 0.6622], ["Ni", "2i", 0.4993, 0.2473, 0.9968], ["Zn", "1c", 0, 0.5, 0]], "relaxed_in": "r²SCAN", "before_relaxation": {"source": "a calculated one from the Alexandria database", "space_group": "P-1", "cell": {"a": 4.378, "b": 5.045, "c": 6.684, "alpha": 78.55, "beta": 71.38, "gamma": 89.75}, "sites": [["Fe", "2i", 0.1736, 0.924, 0.329], ["Fe", "2i", 0.3337, 0.3354, 0.664], ["Ni", "1a", 0, 0, 0], ["Ni", "2i", 0.1675, 0.4168, 0.3395], ["Ni", "2i", 0.3344, 0.8361, 0.6612], ["Ni", "2i", 0.499, 0.2464, 0.9979], ["Zn", "1c", 0, 0.5, 0]]}}, "run_times": {"relaxation_and_ground_state": ["The learned potential PET-OMat, first guess at the structure, which DFT may not use (12 atoms): 10 s on 4 vCPUs (AMD EPYC).", "r²SCAN single point (12 atoms, 84 k-points, spin-polarised): 22 s on 4 vCPUs (Intel Xeon).", "r²SCAN single point, 41 runs: from 14 s (12 atoms, 384 k-points, light settings) to 1.9 min (24 atoms, 360 k-points, spin-polarised) on 16 vCPUs (Intel Xeon), summing to 40 min.", "r²SCAN relaxation, 5 runs (spin-polarised): from 41 s (12 atoms, 280 k-points, 6 steps) to 3.7 min (24 atoms, 360 k-points, 5 steps) on 16 vCPUs (Intel Xeon), summing to 11 min.", "r²SCAN single point with band energies, 3 runs (12 atoms, 700 k-points, spin-polarised): from 71 s (bands at 290 k-points) to 2.6 min (bands at 289 k-points) on 16 vCPUs (Intel Xeon), summing to 6.0 min.", "Together these used 15 vCPU-hours."]}}